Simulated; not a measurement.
{"step": "CH3CO* → CH2CO* + H*", "face": "Co(0001)", "about": "Part of a network of reactions for the thermal atomic layer deposition of Co on itself. The slab was cut from the crystal at rev-vdW-DF2's lattice (a = 2.478, c = 4.003 Å), and is 6.0 Å thick, with its lowest 50% of atoms held. It's a magnet in rev-vdW-DF2, with up to 1.7 μB on an atom, and the learned potentials that proposed its structures take no spin. In rev-vdW-DF2's tests of this slab with Cl, CO and an adatom, a finer k-mesh than the energies' moved an energy of adsorption by up to 0.02 eV (1.2%), a wider cell (where the site was the same) by 0.01 eV (0.7%), and more held layers by 0.02 eV (0.9%), where the percentages are of those energies' mean size. r²SCAN+rVV10 makes the clean slab a stronger magnet than rev-vdW-DF2 does (1.80 μB an atom against 1.67), and can stand apart on it: counted from CH₄ and H₂, it puts a C atom 0.67 eV higher, against at most 0.13 on the pure metals without spin.", "method": "Plane-wave PAW DFT in our DFT code. rev-vdW-DF2 made the structures and vibrations, from starts that learned potentials proposed, and r²SCAN+rVV10, optB88-vdW and RPBE are single points on those structures. optB88-vdW is close kin to rev-vdW-DF2, so their agreement shows little, and RPBE has no dispersion, so it binds large fragments too weakly. A star marks what is adsorbed. Each fragment is alone in its cell on a clean face, where a film that grows is crowded and rough. Energies are electronic, with no zero-point energy unless they say so. The slab is Co64, with its lowest 32 atoms held, in a cell of 0.85 nm² by 22.5 Å, with a dipole correction. Its k-mesh is 2×2 shifted for structures and 3×3 shifted for energies, which are extrapolated from a Gaussian smearing of 0.2 eV. Each energy had a search for lower electronic states. rev-vdW-DF2's also tested for a magnet, and the other methods have spin only where it found one. Wavenumbers are with the slab held still, so by the reduced mass the stretch of a bond to one of its atoms is too low, by up to about half where that atom is much the lighter. Reactants and products are each at their lowest found, and apart, from runs that aren't among those timed here. Atoms count as bonded within 1.22 times the sum of their covalent radii plus 0.1 Å, and hollows of different stacking aren't told apart.", "search": "The learned potential PET-MAD began 18 scans and 40 guesses with the bonds half made, and refined the lowest, which it also tried at 24 other places. Another learned potential climbed from 32 copies of the lowest tops. DFT tried 4 of the lowest paths, and a lower one may exist. Moves between sites and conformers are taken to be faster than the step. One calculator jumped between all these structures, which is the likely cause of any warning on its trajectory's energy.", "known_errors": ["Against 15 barriers of small molecules on Ru, Rh, Ir and NiAl, derived from measurements (three are those of functionals that match molecular beams, one of them RPBE), the mean absolute error was 0.41 eV (46% of the mean size) in rev-vdW-DF2, 0.50 (55%) in r²SCAN+rVV10, 0.35 (39%) in optB88-vdW and 0.16 (18%) in RPBE. On average rev-vdW-DF2 put the 7 from the gas 0.56 eV (77%) too low, the 5 splittings on the surface 0.29 eV (31%) too low and the 3 recombinations 0.28 eV (22%) too high. In rev-vdW-DF2, 29 differences between them of over 0.2 eV (0.87 on average) were 58% off, and 86% had the right sign. So rev-vdW-DF2 missed our pass mark (0.2 eV and 25%, with differences under 50% off and 85% right in sign). RPBE met it. Trends between faces are barely tested. No measured case had a halogen, a precursor or a large ligand, or was on Mo or a silicide.", "A random 162 steps were searched again on PET-MAD alone, about three times as hard and from another seed. In rev-vdW-DF2 its top was over 0.1 eV lower (about 14% of a typical barrier) in 24, and that much higher in 11. Only 10 of the lower ones were converged saddles that lead to the products, and those were at most 0.5 eV lower.", "As a test of the program alone, VASP made r²SCAN+rVV10 single points on the same structures for 1099 steps of smaller fragments without spin. Its barriers differed from our DFT code's by a mean 0.004 eV (0.6% of their mean size), and by at most 0.03."], "outcome": "The top is a saddle that was converged on DFT's forces, with a negative curvature along its mode. DFT relaxations from its two sides gave the structures before and after it. Those could stop at 0.05 eV/Å, so either may be a shelf and no true minimum.", "top_above_the_reactants_eV": {"rev-vdW-DF2": 0.68, "r²SCAN+rVV10": 0.88, "optB88-vdW": 0.77, "RPBE": 0.87, "range": "0.20 eV, 25% of their mean size (0.20 eV without RPBE)"}, "reaction_energy_eV": {"rev-vdW-DF2": 0.13, "r²SCAN+rVV10": 0.2, "optB88-vdW": 0.23, "RPBE": 0.35, "range": "0.22 eV, 97% of their mean size (0.10 eV without RPBE)", "signs": "agree"}, "rates": {"about": "By transition-state theory, at kT/h over the highest in free energy of the top and the two sides, with no tunnelling, diffusion or count of equivalent paths. Where two fragments meet, a constant is per site, and is to be multiplied by both coverages. The adsorbate's atoms vibrate harmonically on a rigid slab, with imaginary modes and those under 50 cm⁻¹ raised to that, which understates the entropy of what is loosely bound.", "°C": [200, 300, 400], "forward": {"rev-vdW-DF2_zero_point_change_to_the_top_eV": -0.15, "rev-vdW-DF2_prefactor_over_the_top_at_300_°C_per_s": "2.3e+12", "log10_rate_constant_per_s": {"rev-vdW-DF2": [6.6, 7.7, 8.4], "r²SCAN+rVV10": [4.6, 6.0, 7.0], "optB88-vdW": [5.7, 6.9, 7.7], "RPBE": [4.6, 6.0, 7.0], "range": [2.0, 1.7, 1.4], "range_without_RPBE": [2.0, 1.7, 1.4]}}, "backward": {"rev-vdW-DF2_zero_point_change_to_the_top_eV": 0.0, "rev-vdW-DF2_prefactor_over_the_top_at_300_°C_per_s": "1.0e+13", "log10_rate_constant_per_s": {"rev-vdW-DF2": [7.1, 8.1, 8.9], "r²SCAN+rVV10": [5.7, 7.0, 8.0], "optB88-vdW": [7.1, 8.2, 8.9], "RPBE": [7.4, 8.4, 9.2], "range": [1.7, 1.4, 1.2], "range_without_RPBE": [1.4, 1.2, 0.9]}}}, "in_rev-vdW-DF2": {"apart": {"CH3CO*": "C to 2 Co; O to 2 Co", "CH2CO*": "C to 2 Co; C to 3 Co; O to 1 Co", "H*": "H to 3 Co"}, "along_the_path": {"before": {"eV_against_the_top_on_the_structures_mesh": -0.61, "parting_C1–H2_Å": 1.1, "bonded": "C to 2 Co; O to 2 Co"}, "top": {"eV_against_the_top_on_the_structures_mesh": 0.0, "parting_C1–H2_Å": 1.55, "bonded": "C to 1 Co; H to 1 Co; C to 3 Co; O to 1 Co"}, "after": {"eV_against_the_top_on_the_structures_mesh": -0.31, "parting_C1–H2_Å": 2.35, "bonded": "C to 1 Co; H to 3 Co; C to 3 Co; O to 1 Co"}}, "at_the_top": {"bonds_to_the_slab_Å": {"C1–Co(s)": [2.13], "H2–Co(s)": [1.58], "C5–Co(s)": [1.92, 2.05, 2.3], "O6–Co(s)": [1.93]}, "own_bonds_Å": {"C1–H3": 1.09, "C1–H4": 1.1, "C1–C5": 1.46, "C5–O6": 1.31}, "bader_charge_e": -0.7, "bader_charges_e": {"C1": -0.11, "H2": -0.09, "H3": 0.06, "H4": 0.07, "C5": 0.4, "O6": -1.02}, "work_function_eV": {"clean": 5.21, "with_it": 4.88}, "d_band_centre_of_the_bonded_atoms_when_clean_eV": -1.39, "moment_of_the_cell_μB": {"clean": 106.89, "with_it": 105.1}, "largest_move_of_a_slab_atom_Å": 0.13, "wavenumbers_cm-1": "922i 118 158 179 326 349 383 449 577 860 959 1029 1066 1259 1393 1633 2979 3067", "structure_Å": "C1 0.00 0.00 2.20; H2 -0.33 1.22 1.31; H3 1.02 0.31 2.46; H4 -0.75 0.22 2.98; C5 -0.16 -1.29 1.55; O6 -1.13 -2.09 1.90; Co(s) -0.44 0.16 0.13; Co(s) -1.74 -2.05 0.06; Co(s) 0.85 -1.98 0.07"}}, "run_times": ["a search for a fragment's poses with the learned potential PET-MAD (70 atoms): 430 s on 16 vCPUs (Intel Xeon).", "a search for a step's saddles with the learned potential PET-MAD (70 atoms): 916 s on 16 vCPUs (AMD EPYC).", "rev-vdW-DF2 search for a saddle and its ends in our DFT code, with the learned potential PET-MAD choosing the steps, 2 runs (70 atoms): 565 to 1,750 s each on 16 vCPUs (AMD EPYC, Intel Xeon).", "rev-vdW-DF2 relaxation of a slab in our DFT code (64 atoms): 82 s on 16 vCPUs (Intel Xeon).", "rev-vdW-DF2 single point on a slab in our DFT code, with a search for lower electronic states, 3 runs (64 to 70 atoms): 138 to 566 s each on 16 vCPUs (Intel Xeon).", "r²SCAN+rVV10 single point on a slab in our DFT code, with a search for lower electronic states, 2 runs (64 to 70 atoms): 241 to 294 s each on 16 vCPUs (AMD EPYC).", "optB88-vdW single point on a slab in our DFT code, with a search for lower electronic states, 2 runs (64 to 70 atoms): 277 to 503 s each on 16 vCPUs (Intel Xeon).", "RPBE single point on a slab in our DFT code, with a search for lower electronic states, 2 runs (64 to 70 atoms): 123 to 124 s each on 16 vCPUs (AMD EPYC).", "searches for saddles and their ends with a learned potential, and not DFT (70 atoms): 19 s on one shared H100.", "rev-vdW-DF2 force constants of an adsorbate by finite differences in our DFT code (70 atoms): 1,321 s on 16 vCPUs (Intel Xeon)."]}